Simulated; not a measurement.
{"formula": "CsNbB2O6", "space_group": "Pmn2_1", "property": "an insulator's quasiparticle gap, as photoemission measures it", "method": {"name": "G₀W₀, starting from the crystal as relaxed in r²SCAN", "program": "dft", "settings": {"start": "r²SCAN"}, "as_run": ["G₀W₀ from r²SCAN, by the DFT code, on the structure that r²SCAN relaxed in the DFT code, with the screening's full dependence on frequency and without spin–orbit coupling or phonons."], "by_quantity": ["band gap, least direct gap: G₀W₀ from r²SCAN"], "in_general": "One step of many-body perturbation theory corrects a starting functional's band edges for screened exchange and correlation. Excitons, phonons and spin–orbit coupling, which usually lower absorption edges, are left out. Started from r²SCAN it averaged 0.1 eV above 24 simple solids' measured gaps, and started from HSE06 0.3, scattering by 0.2. From r²SCAN, shallow filled d levels left gaps too narrow, by 1.4 eV in CuCl and 0.5 in ZnO, probably partly because our basis is incomplete. The DFT code calculates the quasiparticle levels. Our own scripts extrapolate them in plane waves and k-points, interpolate the corrections onto the crystal's denser bands, and for heavy atoms may estimate spin–orbit coupling from its effect in r²SCAN."}, "notes": ["G₀W₀ from r²SCAN, by the DFT code, on the structure that r²SCAN relaxed in the DFT code, with the screening's full dependence on frequency and without spin–orbit coupling or phonons."], "structure": {"cell": {"a": 7.579, "b": 3.996, "c": 9.766}, "sites": [["Cs", "2a", 0, 0.0305, 0], ["Nb", "2a", 0, 0.3859, 0.3897], ["B", "4b", 0.1632, 0.5111, 0.678], ["O", "2a", 0, 0.5346, 0.7439], ["O", "2a", 0, 0.937, 0.3889], ["O", "4b", 0.1765, 0.4408, 0.5429], ["O", "4b", 0.191, 0.4346, 0.2551]], "relaxed_in": "r²SCAN", "starting_structure": "a measured one from the Crystallography Open Database"}, "values": {"band_gap_by_G₀W₀_from_r²SCAN_in_eV": 5.81, "least_direct_gap_by_G₀W₀_from_r²SCAN_in_eV": 6.12, "excess_of_the_least_direct_gap_over_the_band_gap_by_G₀W₀_from_r²SCAN_in_eV": 0.31}, "notes_on_the_results": {"notes": ["Band gap by G₀W₀: 5.81 eV, indirect, from the zone-boundary point k = (0, 0.5, 0) to Γ. The least direct gap is 6.12 eV, at Γ. Here k is in the reciprocal axes of the conventional cell.", "In r²SCAN, G₀W₀'s two edge states lie 3.81 eV apart. With bare exact exchange in place of r²SCAN's exchange and correlation they would lie 14.1 eV apart, so screening takes back 8.2 eV. The quasiparticles' weights Z are 0.76 at the top and 0.80 at the bottom.", "Convergence: 20 k-points, with the screening and the empty bands cut off at 100 eV, give an unconverged 5.55 eV. Extrapolating the mesh, from 8 and 20 points, changes that by 0.00 eV. Extrapolating the basis, by runs with harder PAW files and cutoffs of up to 260 eV on a coarser mesh, and by a remainder that is fitted to higher cutoffs in small cells, changes it by +0.26 eV. The numerical error is about ±0.08 eV, mostly from the basis.", "Spin–orbit coupling changes r²SCAN's gap by under 0.02 eV."], "on_the_method": {"caveats": ["The numerical error is about ±0.08 eV, mostly from the basis."], "uncertainty_of_the_calculation": {"band gap": "0.08 eV"}}}, "run_times": {"this_calculation": ["G₀W₀@r²SCAN quasiparticle energies with their ground state, 4 runs (20 atoms): from 14 s (2 k-points, 736 bands, 100 eV screening cutoff) to 94 s (8 k-points, 736 bands, 100 eV screening cutoff) on 4 vCPUs, summing to 4.4 min.", "G₀W₀@r²SCAN quasiparticle energies with their ground state, 2 runs (20 atoms): 49 s (20 k-points, 736 bands, 100 eV screening cutoff) and 66 s (2 k-points, 2,879 bands, 260 eV screening cutoff) on 16 vCPUs (AMD EPYC).", "r²SCAN single point with band energies (20 atoms, 36 k-points, bands at 8 k-points): 20 s on 4 vCPUs (AMD EPYC).", "r²SCAN+SOC single point with band energies (20 atoms, 36 k-points, with a search for the band edges over many further k-points): 30 s on 16 vCPUs (AMD EPYC).", "Together these used 58 vCPU-minutes."]}}